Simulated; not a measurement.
{"formula": "Mg5Al2", "space_group": "C2/m", "property": "orbital make-up of the electronic states", "method": {"name": "r²SCAN, with Löwdin's projections of the states", "program": "our DFT code", "known_error": "In our tests on 61 crystals, our DFT code and VASP agreed within 0.05 eV on a centre and 1 point on a share nine times in ten, but another choice of orbitals often changes a share by 10 to 60% of itself, and typically moves a centre by 0.1 eV, or by 0.3 for an early metal's d and 0.7 for a metal's p."}, "notes": ["Our DFT code projects the states on free atoms' orbitals, made orthogonal by Löwdin's method, and our own script averages over energy, so counts and shares are approximate.", "A shell's centre is the mean energy of the middle 80% of its filled states, over all its element's atoms, and its marks are the means around their 10% and 90% points. Its count includes its share of the bonds, so a formally empty shell has one too.", "Energies are from the Fermi level, and states are counted down to −17 eV. A shell may have gaps between its marks, so its centre is a mean and needn't be a level. Weight in a distant band can pull a mark far out, and the centre too.", "Densities of states are of both spins, and are converged to about 5%, except beside narrow peaks and in dips. Those at the Fermi level are averaged over about 0.1 eV, so beside a steep edge they take in its tail."], "caution": "Some of these results are doubtful; see the notes after them.", "structure": {"cell": {"a": 9.636, "b": 4.364, "c": 6.871, "beta": 97.9}, "sites": [["Mg", "2a", 0, 0, 0], ["Mg", "4i", 0.1397, 0, 0.4287], ["Mg", "4i", 0.286, 0, 0.8574], ["Al", "4i", 0.4286, 0, 0.2945]], "relaxed_in": "r²SCAN", "starting_structure": "a calculated one from the Alexandria database"}, "values": {"filled_shells": {"Al 3p": {"electrons_per_atom": 3.3, "centre_eV": -2.75, "lower_mark_eV": -5.5, "upper_mark_eV": -0.6}}, "states_at_the_fermi_level_per_eV_per_atom": 0.36, "mean_states_per_eV_per_atom_in_ranges_from_the_fermi_level": {"−1.5 to 0 eV": 0.38, "−0.3 to 0 eV": 0.36, "0 to 0.3 eV": 0.36, "0 to 1.5 eV": 0.41}, "shares_at_the_fermi_level_percent": {"Al 3p": 37, "the rest": 63}, "states_at_the_fermi_level_per_eV_per_atom_of_its_element": {"Al 3p": 0.46}}, "ground_state": {"method": "r²SCAN", "program": "our DFT code", "energy_above_hull_meV_per_atom": 39, "magnetic_order": "none"}, "notes_on_the_results": {"notes": ["Within 1.5 eV of the Fermi level the density of states, per eV and atom and averaged over about 0.1 eV, is highest (0.46) at +0.85 eV. Within 1.5 eV of the Fermi level it is lowest (0.35) at −0.05 eV.", "The rest of the states lies in shells that aren't named, such as most elements' outer s, or in no orbital, as between the atoms. At the Fermi level it is so large that the named shells are a poor description. Most metals' empty p shells aren't projected on, so their neighbours' counts and shares take in part of that weight.", "The remaining notes are on the crystal's structure and ground state.", "Another structure of this formula, one built by analogy with a form of Mg₅Ga₂, in space group Ibam, lies 5 meV per atom below the crystal."]}, "run_times": {"this_property": ["Our DFT code, r²SCAN single point with density of states (7 atoms, 405 k-points, 2,890-point k-mesh for the density of states): 13 s on 16 vCPUs (AMD EPYC)."]}}